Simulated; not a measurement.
{"formula": "C8H10FN3O5", "space_group": "P2_1", "property": "effective masses", "method": {"name": "r²SCAN+rVV10 without spin–orbit coupling or phonons, as the bare bands' conductivity masses, averaged over each edge's carriers at 300 K", "program": "The DFT code and BoltzTraP2 26.3.1"}, "notes": ["A carrier's mass is the harmonic mean over directions.", "The distance to the next band is the least at one k-point, among the states within 0.1 eV of the edge.", "Values are capped at 50 mₑ. A heavier mass is only rough, and the interpolation's noise can make it far too light.", "Coordinates of k are in the reciprocal axes of the conventional cell.", "The remaining notes are on the crystal's structure and ground state.", "In a crystal of molecules, the gap in r²SCAN+rVV10 was typically 35 to 45% narrower than by G₀W₀ in our tests."], "caution": "Some of these results are doubtful; see the notes after them.", "structure": {"cell": {"a": 4.734, "b": 10.743, "c": 9.391, "beta": 98.61}, "sites": [["C", "2a", 0.1122, 0, 0.366], ["C", "2a", 0.1643, 0.028, 0.8904], ["C", "2a", 0.1967, 0.0948, 0.2604], ["C", "2a", 0.2517, 0.402, 0.2016], ["C", "2a", 0.253, 0.3647, 0.0524], ["C", "2a", 0.243, 0.772, 0.3858], ["C", "2a", 0.3382, 0.0184, 0.1527], ["C", "2a", 0.3478, 0.9024, 0.3667], ["H", "2a", 0.0075, 0.5065, 0.323], ["H", "2a", 0.0949, 0.4599, 0.6777], ["H", "2a", 0.0564, 0.7538, 0.3042], ["H", "2a", 0.179, 0.7641, 0.4923], ["H", "2a", 0.2624, 0.1002, 0.5341], ["H", "2a", 0.3503, 0.1617, 0.3152], ["H", "2a", 0.4139, 0.3001, 0.0266], ["H", "2a", 0.4996, 0.175, 0.7206], ["H", "2a", 0.5086, 0.0687, 0.1117], ["H", "2a", 0.4726, 0.424, 0.5493], ["O", "2a", 0.0888, 0.0511, 0.5019], ["O", "2a", 0.3517, 0.1028, 0.8725], ["O", "2a", 0.4255, 0.3667, 0.3028], ["O", "2a", 0.4462, 0.9118, 0.2277], ["O", "2a", 0.4578, 0.681, 0.3773], ["N", "2a", 0.0304, 0.4817, 0.2191], ["N", "2a", 0.0685, 0.403, 0.9472], ["N", "2a", 0.1351, 0.9826, 0.0256], ["F", "2a", 0.0353, 0.6632, 0.8074]], "relaxed_in": "r²SCAN+rVV10", "starting_structure": "a measured one from the Crystallography Open Database"}, "values": {"electron_mass_mₑ": 7.2, "electron_masses_by_direction_mₑ": {"along a": 2.6, "normal to the ab plane": 49, "along b": "over 50"}, "electron_density_of_states_mass_mₑ": 9.9, "effective_density_of_conduction_states_at_300_K_per_cm3": 7.8e+20, "conduction_bottom_at": "zone-boundary point k = (0.5, 0, 0)", "distance_to_the_next_conduction_band_eV": 0.0, "hole_mass_mₑ": 15, "hole_masses_by_direction_mₑ": {"along b": 14, "at 10° from [101]": 14, "at 27° from [10−1]": 20}, "hole_density_of_states_mass_mₑ": 15, "effective_density_of_valence_states_at_300_K_per_cm3": 1.5e+21, "valence_top_at": "zone-boundary point k = (0.5, 0, −0.5)", "distance_to_the_next_valence_band_eV": 0.0}, "ground_state": {"method": "r²SCAN+rVV10", "program": "dft", "energy_above_hull_meV_per_atom": 286, "magnetic_order": "none"}, "notes_on_the_results": {"notes": ["Electrons, whose edge lies at the zone-boundary point k = (0.5, 0, 0): 2.59 mₑ along a, 48.6 normal to the ab plane and 78 along b, with a harmonic mean of 7.16. Their density-of-states mass, with all bands and valleys, is 9.87 mₑ. At the edge's own wavevector, the next band lies 0.02 eV higher. Among the states within 0.1 eV of the edge, that vertical distance falls to zero.", "HSE06 puts the valence top at zone-boundary point k = (0.5, 0, 0), so the holes' masses may differ from these.", "The remaining notes are on the crystal's structure and ground state.", "Its volume ends 7% smaller than in the measured structure from which it began. The calculation leaves out thermal and zero-point expansion."], "on_the_method": {"known_error": "We have no test on crystals of molecules or on bands as narrow as its electrons' and holes', whose masses depend strongly on the functional, and whose real carriers often hop as small polarons."}}, "run_times": {"this_property": ["r²SCAN+rVV10 single point with band energies, 5 runs (54 atoms, 24 k-points): from 9 s (bands at 21 k-points) to 69 s (bands at 320 k-points) on 16 vCPUs (AMD EPYC), summing to 3.5 min.", "BoltzTraP2, band interpolation and Boltzmann transport (54 atoms, 8 bands, 307 irreducible k-points): 4 s on 4 vCPUs (AMD EPYC).", "Together these used 55 vCPU-minutes."]}}